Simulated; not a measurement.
{"subject": "Diffusion of Y along the Σ3 (111)[1-10] symmetric tilt boundary of Cu (fcc)", "series": ["Solutes and the host's own atoms diffusing along the Σ3 (111)[1-10] symmetric tilt boundary of Cu (fcc), in which the moving element changes", "Diffusion of Y along grain boundaries of Cu (fcc), in which the boundary changes", "Diffusion of Y along the Σ3 (111)[1-10] symmetric tilt boundary of metals, in which the host changes"], "method": "Plane-wave PAW r²SCAN, at a cutoff of 450 eV, with no spin–orbit coupling, zero-point energy, tunnelling or entropy. The periodic cell has 144 sites and one defect, 8.8 Å from its images. Its size is fixed, as are the atoms at its second boundary, 12.4 Å away. The perfect crystal's cell has 108 sites, and meshes that are about as dense. A learned potential proposed the defect's forms and the hops between them, some of several atoms at once, within about 4.5 Å of the boundary. An optimiser of ours then relaxed on r²SCAN's forces the forms that might be lowest, and the forms and saddles of the lowest routes, aiming at 0.03 eV/Å, on 6 k-points and with a Gaussian smearing of 0.25 eV. Those runs had no spin. It passed by those of the host's hops that the potential, corrected by the case's DFT results, put about 0.3 eV or more under their route's top. Hops in which atoms pass from site to site in a ring round the cell were left out. Each relaxed hop was traced from end to end, in steps that move no atom by more than about 1 Å, so a short one may have no points but its ends and its top. No frequencies were calculated. Each energy is a single point on 35 k-points, with a search for lower electronic states, extrapolated from a smearing of 0.15 eV. There the program solves a few k-points and interpolates to the rest, and the search's trials take a coarser mesh. The other methods are such single points on r²SCAN's deciding structures, on 35 k-points, scaled to their own volume of Cu: PBEsol (360 eV, lengths × 0.9964) and RPBE (360 eV, lengths × 1.0269). Lengths, charges and moments are r²SCAN's. A route is a chain of hops that carries Y on without end, at least partly along the named direction, and its migration barrier is its highest point over that defect's lowest form. A guest and its vacancy or extra atom travel together, within about half the cell's width, so routes on which they part are left out. Each activation energy counts from the lowest state in its own cell, so where the boundary binds the mover it can have a higher one than the crystal and still carry more. An activation energy adds the cost of forming that defect from the lowest state of Y in the same cell, with the host's atoms taken from or given to the perfect crystal.", "known_errors": "In random cases without a gap, a second search, twice as hard and on another potential, changed the easiest direction's value by 0.03 eV on average (2% of the mean value), and by over 0.1 eV in 4 of 32, and the other direction's by 0.02 eV on average (1% of the mean value), and by over 0.1 eV in 3 of 32. In tests, mostly of metals' grain boundaries, a new search in a cell of about twice the area changed the easiest direction's value by 0.15 eV on average (8% of the mean value), and by over 0.1 eV in 7 of 12, and the other direction's by 0.13 eV on average (6% of the mean value), and by over 0.1 eV in 3 of 11. One ordered boundary or interface at 0 K isn't a real one, which is more disordered and has many routes.", "lab_check": "This sort missed its lab check, of activation energies in metals. Differences between guests in one metal were off by 0.41 eV, or 148% of their measured size. Differences between metals' self-diffusion were off by 0.50 eV, or 54% of their measured size. Most guests' measurements are of the triple product, which includes segregation, and were compared with the route's top over the guest in the perfect crystal. The median of three of our higher-energy boundaries stood for a polycrystal. Each was taken in its easiest direction, though a real polycrystal needs the harder ones too.", "clean_boundary": {"method": "r²SCAN", "crystal": "fcc", "sigma": 3, "disorientation_deg": 60.0, "energy_J_m2": 0.024, "excess_volume_A": -0.0, "work_of_separation_J_m2": 3.15, "roomiest_hole_radius_A": 1.79, "roomiest_hole_radius_in_the_bulk_A": 1.79, "repeat_in_coincidence_cells": 1, "found_by": "A search of 3,379 trials on interatomic potentials, ranked by the learned PET-MAD, varied the grains' slide, the boundary's number of atoms and its repeat, at the crystal's composition. r²SCAN relaxed the lowest candidates, and this is the lowest of those that ended soundly, or the simplest that ties with it."}, "in_the_perfect_crystal": [{"defect": "Y on a site", "searched": {"PET-MAD": {"starts": 5, "forms": 1}, "r²SCAN": {"forms": 1}}, "forms": [{"form": "A", "Y": {"neighbours_A": {"Cu": [2.68, 2.68, 2.68, 2.68, 2.68, 2.68, 2.68, 2.68, 2.68, 2.68, 2.68, 2.68]}, "next_atom_beyond_those_A": 3.55, "Voronoi_volume_A3": 13.6, "from_the_nearest_Cu_site_A": 0.0, "Bader_charge_e": 1.51}, "over_the_lowest_form_eV": {"r²SCAN": 0.0}}], "lowest_form_over_the_lowest_state_of_Y_here_eV": {"r²SCAN": 0.0, "PBEsol": 0.0, "RPBE": 0.0}}, {"defect": "Y in place of Cu, with one Cu vacancy", "searched": {"PET-MAD": {"starts": 20, "forms": 6, "paths": 21}, "r²SCAN": {"forms": 2, "paths": 1, "further_tops_looked_at": 1}}, "forms": [{"form": "A", "Y": {"neighbours_A": {"Cu": [2.57, 2.57, 2.57, 2.57, 2.76, 2.76, 3.01, 3.01, 3.01, 3.01, 3.01, 3.01, 3.26]}, "next_atom_beyond_those_A": 3.63, "Voronoi_volume_A3": 16.2, "from_the_nearest_Cu_site_A": 0.83, "Bader_charge_e": 1.62}, "emptiest_Cu_site_before_it_was_emptied": {"neighbours_A": {"Cu": [2.53, 2.53, 2.53, 2.53, 2.53, 2.53, 2.53, 2.53, 2.53, 2.53, 2.53, 2.53]}, "next_atom_beyond_those_A": 3.58, "Voronoi_volume_A3": 11.4}, "nearest_atom_to_that_site_now_A": 1.7, "Y_to_that_A": 1.7, "over_the_lowest_form_eV": {"r²SCAN": 0.0}}, {"form": "B", "Y": {"neighbours_A": {"Cu": [2.67, 2.68, 2.68, 2.68, 2.68, 2.68, 2.68, 2.69, 2.69, 2.69, 2.7, 2.7]}, "next_atom_beyond_those_A": 3.53, "Voronoi_volume_A3": 13.7, "from_the_nearest_Cu_site_A": 0.03, "Bader_charge_e": 1.52}, "emptiest_Cu_site_before_it_was_emptied": {"neighbours_A": {"Cu": [2.53, 2.53, 2.53, 2.53, 2.53, 2.53, 2.53, 2.53, 2.53, 2.53, 2.53, 2.53]}, "next_atom_beyond_those_A": 3.58, "Voronoi_volume_A3": 11.4}, "nearest_atom_to_that_site_now_A": 2.37, "Y_to_that_A": 4.35, "over_the_lowest_form_eV": {"r²SCAN": 0.67}}], "lowest_form_over_the_lowest_state_of_Y_here_eV": {"r²SCAN": 0.43, "PBEsol": 0.55, "RPBE": 0.42}, "main_hops": [{"hop": 1, "between_forms": ["A", "B"], "atoms_that_move_A": [["Cu", 2.33], ["Y", 0.81]], "Y_at_the_top": {"neighbours_A": {"Cu": [2.62, 2.63, 2.63, 2.65, 2.7, 2.7, 2.78, 2.78, 2.79, 2.79, 2.86, 2.86]}, "next_atom_beyond_those_A": 3.29, "Voronoi_volume_A3": 14.4, "Bader_charge_e": 1.56}, "top_over_its_two_ends_eV": {"r²SCAN": [0.88, 0.21]}, "top_over_the_lowest_form_eV": {"r²SCAN": 0.88}}], "lowest_route_in_any_direction": {"hops_in_a_repeat": 7, "repeat_A": 2.53, "highest_hop": 1, "migration_barrier_eV": {"r²SCAN": 0.88, "PBEsol": 0.88, "RPBE": 0.72}}}, {"defect": "Y as an interstitial, or on a site beside an interstitial Cu atom", "not_calculated": "The learned potential put this defect's forms, and any routes that it found, over 1 eV above another's."}], "at_the_boundary": [{"defect": "Y on a site", "searched": {"PET-MAD": {"starts": 15, "forms": 3}, "r²SCAN": {"forms": 3}}, "forms": [{"form": "A", "Y": {"height_A": 0.0, "neighbours_A": {"Cu": [2.66, 2.66, 2.66, 2.66, 2.66, 2.66, 2.7, 2.7, 2.7, 2.7, 2.7, 2.7]}, "next_atom_beyond_those_A": 3.53, "Voronoi_volume_A3": 13.6, "from_the_nearest_Cu_site_A": 0.02, "Bader_charge_e": 1.52}, "over_the_lowest_form_eV": {"r²SCAN": 0.0}}, {"form": "B", "Y": {"height_A": 4.11, "neighbours_A": {"Cu": [2.65, 2.65, 2.66, 2.66, 2.66, 2.66, 2.69, 2.69, 2.69, 2.69, 2.69, 2.69]}, "next_atom_beyond_those_A": 3.55, "Voronoi_volume_A3": 13.5, "from_the_nearest_Cu_site_A": 0.02, "Bader_charge_e": 1.51}, "over_the_lowest_form_eV": {"r²SCAN": 0.04}}], "lowest_form_over_the_lowest_state_of_Y_here_eV": {"r²SCAN": 0.0, "PBEsol": 0.0, "RPBE": 0.0}}, {"defect": "Y in place of Cu, with one Cu vacancy", "searched": {"PET-MAD": {"starts": 59, "forms": 25, "paths": 141}, "r²SCAN": {"forms": 6, "paths": 2, "further_tops_looked_at": 4}}, "forms": [{"form": "A", "Y": {"height_A": 1.09, "neighbours_A": {"Cu": [2.56, 2.56, 2.56, 2.56, 2.81, 2.82, 2.87, 2.88, 3.15, 3.15]}, "next_atom_beyond_those_A": 3.22, "Voronoi_volume_A3": 16.3, "from_the_nearest_Cu_site_A": 1.18, "Bader_charge_e": 1.63}, "emptiest_Cu_site_before_it_was_emptied": {"height_A": 0.0, "neighbours_A": {"Cu": [2.53, 2.53, 2.53, 2.53, 2.53, 2.53, 2.53, 2.53, 2.53, 2.53, 2.53, 2.53]}, "next_atom_beyond_those_A": 3.58, "Voronoi_volume_A3": 11.4}, "nearest_atom_to_that_site_now_A": 1.36, "Y_to_that_A": 1.36, "over_the_lowest_form_eV": {"r²SCAN": 0.0}}, {"form": "B", "Y": {"height_A": 0.0, "neighbours_A": {"Cu": [2.57, 2.58, 2.58, 2.58, 2.78, 2.78, 3.01, 3.01, 3.01, 3.01, 3.05, 3.06, 3.21]}, "next_atom_beyond_those_A": 3.63, "Voronoi_volume_A3": 16.4, "from_the_nearest_Cu_site_A": 0.8, "Bader_charge_e": 1.63}, "emptiest_Cu_site_before_it_was_emptied": {"height_A": 0.0, "neighbours_A": {"Cu": [2.53, 2.53, 2.53, 2.53, 2.53, 2.53, 2.53, 2.53, 2.53, 2.53, 2.53, 2.53]}, "next_atom_beyond_those_A": 3.58, "Voronoi_volume_A3": 11.4}, "nearest_atom_to_that_site_now_A": 1.73, "Y_to_that_A": 1.73, "over_the_lowest_form_eV": {"r²SCAN": 0.05}}, {"form": "C", "Y": {"height_A": 3.04, "neighbours_A": {"Cu": [2.55, 2.55, 2.56, 2.56, 2.82, 2.82, 2.85, 2.85]}, "next_atom_beyond_those_A": 3.19, "Voronoi_volume_A3": 16.3, "from_the_nearest_Cu_site_A": 1.23, "Bader_charge_e": 1.63}, "emptiest_Cu_site_before_it_was_emptied": {"height_A": 4.13, "neighbours_A": {"Cu": [2.53, 2.53, 2.53, 2.53, 2.53, 2.53, 2.53, 2.53, 2.53, 2.53, 2.53, 2.53]}, "next_atom_beyond_those_A": 3.57, "Voronoi_volume_A3": 11.4}, "nearest_atom_to_that_site_now_A": 1.3, "Y_to_that_A": 1.3, "over_the_lowest_form_eV": {"r²SCAN": 0.07}}, {"form": "D", "Y": {"height_A": 0.0, "neighbours_A": {"Cu": [2.65, 2.66, 2.68, 2.68, 2.69, 2.69, 2.7, 2.7, 2.7, 2.7, 2.7, 2.7]}, "next_atom_beyond_those_A": 3.52, "Voronoi_volume_A3": 13.7, "from_the_nearest_Cu_site_A": 0.01, "Bader_charge_e": 1.53}, "emptiest_Cu_site_before_it_was_emptied": {"height_A": 0.0, "neighbours_A": {"Cu": [2.53, 2.53, 2.53, 2.53, 2.53, 2.53, 2.53, 2.53, 2.53, 2.53, 2.53, 2.53]}, "next_atom_beyond_those_A": 3.58, "Voronoi_volume_A3": 11.4}, "nearest_atom_to_that_site_now_A": 2.37, "Y_to_that_A": 4.37, "over_the_lowest_form_eV": {"r²SCAN": 0.72}}], "lowest_form_over_the_lowest_state_of_Y_here_eV": {"r²SCAN": 0.3, "PBEsol": 0.41, "RPBE": 0.32}, "main_hops": [{"hop": 1, "between_forms": ["B", "one that isn't listed"], "atoms_that_move_A": [["Cu", 2.21], ["Y", 0.81]], "Y_at_the_top": {"height_A": 0.0, "neighbours_A": {"Cu": [2.58, 2.59, 2.62, 2.62, 2.7, 2.7, 2.86, 2.87, 2.87, 2.87, 2.91, 3.17, 3.17, 3.22]}, "next_atom_beyond_those_A": 3.61, "Voronoi_volume_A3": 14.9, "Bader_charge_e": 1.58}, "top_over_the_lowest_form_eV": {"r²SCAN": 0.84}}, {"hop": 2, "between_forms": ["D", "B"], "atoms_that_move_A": [["Cu", 2.36], ["Y", 0.81]], "Y_at_the_top": {"height_A": 0.0, "neighbours_A": {"Cu": [2.61, 2.65, 2.65, 2.68, 2.69, 2.69, 2.77, 2.77, 2.77, 2.78, 2.78, 2.82]}, "next_atom_beyond_those_A": 3.3, "Voronoi_volume_A3": 14.3, "Bader_charge_e": 1.56}, "top_over_its_two_ends_eV": {"r²SCAN": [0.16, 0.82]}, "top_over_the_lowest_form_eV": {"r²SCAN": 0.88}}], "lowest_route_along_[1-10]": {"hops_in_a_repeat": 10, "repeat_A": {"[1-10]": 1.26, "[11-2]": 2.19}, "highest_hop": 2, "migration_barrier_eV": {"r²SCAN": 0.88, "PBEsol": 0.89, "RPBE": 0.7}}, "lowest_route_along_[11-2]": {"hops_in_a_repeat": 10, "repeat_A": {"[1-10]": 1.26, "[11-2]": 2.19}, "highest_hop": 2, "migration_barrier_eV": {"r²SCAN": 0.88, "PBEsol": 0.89, "RPBE": 0.7}}}, {"defect": "Y as an interstitial, or on a site beside an interstitial Cu atom", "not_calculated": "The learned potential put this defect's forms, and any routes that it found, over 1 eV above another's."}], "result": {"in the perfect crystal": {"carried_in_r²SCAN_by": "Y in place of Cu, with one Cu vacancy", "activation_energy_eV": {"r²SCAN": 1.3, "PBEsol": 1.43, "RPBE": 1.13}}, "along [1-10]": {"carried_in_r²SCAN_by": "Y in place of Cu, with one Cu vacancy", "activation_energy_eV": {"r²SCAN": 1.18, "PBEsol": 1.3, "RPBE": 1.02}}, "along [11-2]": {"carried_in_r²SCAN_by": "Y in place of Cu, with one Cu vacancy", "activation_energy_eV": {"r²SCAN": 1.18, "PBEsol": 1.3, "RPBE": 1.02}}, "easiest_direction_less_the_perfect_crystal_eV": {"r²SCAN": -0.13, "PBEsol": -0.12, "RPBE": -0.12}, "with_the_segregation_energy_counted": {"about": "That difference plus the segregation energy is the change in the activation energy of the flux of Y, while it's dilute and in equilibrium with the perfect crystal. A strongly bound one soon fills its sites, and then gains less."}, "log10_rates": {"about": "The common logarithm of (kT/h) exp(−E/kT), per second, with that activation energy as E. The prefactor is assumed, and entropies and correlation are left out, so it may be off by a few powers of ten.", "at_100_C": {"easiest direction": {"r²SCAN": -3.0, "PBEsol": -4.7, "RPBE": -0.9, "spread": 3.8}, "perfect crystal": {"r²SCAN": -4.7, "PBEsol": -6.4, "RPBE": -2.4, "spread": 4.0}}, "at_400_C": {"easiest direction": {"r²SCAN": 4.3, "PBEsol": 3.4, "RPBE": 5.5, "spread": 2.1}, "perfect crystal": {"r²SCAN": 3.4, "PBEsol": 2.4, "RPBE": 4.7, "spread": 2.3}}}}, "structures": {"of": "Y in place of Cu, with one Cu vacancy, at the boundary, relaxed in r²SCAN", "cell_A": [[7.5851, -4.3793, 0.0], [7.5851, 4.3793, 0.0], [0.0, 0.0, 24.7719]], "boundary_at_z_A": 12.39, "symbols": "Cu Cu Cu Cu Cu Cu Cu Cu Cu Cu Cu Cu Cu Cu Cu Cu Cu Cu Cu Cu Cu Cu Cu Cu Cu Cu Cu Cu Cu Cu Cu Cu Cu Cu Cu Cu Cu Cu Cu Cu Cu Cu Cu Cu Cu Cu Cu Cu Cu Cu Cu Cu Cu Cu Cu Cu Cu Cu Cu Cu Cu Cu Cu Cu Cu Cu Cu Cu Cu Cu Cu Cu Cu Cu Cu Cu Cu Cu Cu Cu Cu Cu Cu Cu Cu Cu Cu Cu Cu Cu Cu Cu Cu Cu Cu Cu Cu Cu Cu Cu Cu Cu Cu Cu Cu Cu Cu Cu Cu Cu Cu Cu Cu Cu Cu Cu Cu Cu Cu Cu Cu Cu Cu Cu Cu Cu Cu Cu Cu Cu Cu Cu Cu Cu Cu Cu Cu Cu Cu Cu Cu Cu Y", "lowest_form_A": [[1.26, 0.0, 0.0], [3.79, -0.0, 0.0], [5.06, 2.19, 0.0], [5.06, -2.19, 0.0], [6.32, -0.0, 0.0], [7.58, 2.19, 0.0], [7.58, -2.19, 0.0], [8.85, 0.0, 0.0], [10.11, 2.19, 0.0], [10.11, -2.19, 0.0], [11.38, -0.0, 0.0], [13.91, -0.0, 0.0], [1.24, 1.44, 2.06], [2.48, 0.71, 4.13], [1.2, -0.03, 6.19], [1.18, 1.41, 8.28], [2.62, 0.79, 14.42], [1.34, 1.5, 16.51], [1.32, 0.04, 18.58], [2.56, 0.75, 20.65], [1.28, 1.47, 22.71], [3.77, 1.45, 2.07], [5.01, 0.71, 4.14], [3.72, -0.02, 6.21], [3.69, 1.4, 8.33], [4.96, 0.7, 10.37], [4.11, -0.06, 12.59], [5.17, 0.81, 14.55], [3.86, 1.5, 16.56], [3.84, 0.03, 18.6], [5.09, 0.75, 20.66], [3.81, 1.47, 22.71], [5.03, 3.64, 2.06], [6.27, 2.89, 4.12], [4.98, 2.15, 6.21], [4.97, 3.6, 8.26], [6.24, 2.88, 10.32], [5.1, 2.23, 12.43], [6.43, 2.99, 14.45], [5.15, 3.7, 16.56], [5.11, 2.22, 18.61], [6.36, 2.95, 20.65], [5.07, 3.66, 22.71], [5.03, -0.74, 2.06], [6.28, -1.48, 4.11], [4.97, -2.2, 6.15], [4.97, -0.75, 8.25], [6.24, -1.46, 10.3], [5.16, -2.2, 12.39], [6.38, -1.4, 14.47], [5.12, -0.69, 16.55], [5.12, -2.16, 18.59], [6.36, -1.44, 20.65], [5.08, -0.72, 22.71], [6.29, 1.44, 2.06], [7.54, 0.7, 4.11], [6.26, -0.04, 6.18], [6.23, 1.42, 8.26], [7.48, 0.65, 10.29], [6.45, 0.08, 12.42], [7.67, 0.82, 14.47], [6.4, 1.52, 16.56], [6.37, 0.04, 18.6], [7.62, 0.76, 20.65], [6.34, 1.47, 22.71], [7.56, 3.64, 2.06], [8.8, 2.9, 4.12], [7.51, 2.15, 6.17], [7.5, 3.6, 8.21], [8.71, 2.65, 10.15], [7.66, 2.29, 12.35], [8.95, 3.0, 14.39], [7.67, 3.7, 16.49], [7.64, 2.23, 18.59], [8.89, 2.95, 20.65], [7.6, 3.66, 22.71], [7.56, -0.74, 2.06], [8.81, -1.49, 4.11], [7.52, -2.23, 6.16], [7.51, -0.79, 8.23], [8.78, -1.45, 10.31], [7.64, -2.11, 12.39], [8.88, -1.39, 14.52], [7.64, -0.67, 16.54], [7.64, -2.15, 18.58], [8.88, -1.43, 20.65], [7.6, -0.72, 22.71], [8.82, 1.45, 2.06], [10.07, 0.71, 4.11], [8.79, -0.06, 6.15], [8.77, 1.35, 8.16], [10.07, 0.67, 10.3], [8.88, 0.12, 12.39], [10.19, 0.76, 14.47], [8.93, 1.52, 16.51], [8.9, 0.04, 18.59], [10.15, 0.76, 20.65], [8.87, 1.47, 22.71], [10.09, 3.64, 2.06], [11.33, 2.91, 4.11], [10.04, 2.16, 6.17], [10.03, 3.61, 8.28], [11.35, 2.86, 10.31], [10.2, 2.22, 12.39], [11.45, 2.92, 14.52], [10.18, 3.7, 16.51], [10.17, 2.22, 18.58], [11.42, 2.94, 20.65], [10.13, 3.66, 22.71], [10.09, -0.74, 2.06], [11.33, -1.48, 4.14], [10.05, -2.24, 6.21], [10.05, -0.79, 8.25], [11.3, -1.52, 10.37], [10.2, -1.86, 12.59], [11.49, -1.39, 14.55], [10.18, -0.68, 16.55], [10.16, -2.15, 18.6], [11.41, -1.44, 20.66], [10.13, -0.72, 22.71], [11.36, 1.45, 2.06], [12.59, 0.71, 4.11], [11.31, -0.03, 6.18], [11.28, 1.43, 8.23], [12.52, 0.69, 10.28], [11.5, 0.1, 12.42], [12.75, 0.77, 14.47], [11.46, 1.49, 16.54], [11.43, 0.03, 18.6], [12.68, 0.75, 20.65], [11.4, 1.47, 22.71], [13.88, 1.45, 2.06], [15.12, 0.7, 4.12], [13.83, -0.04, 6.16], [13.77, 1.45, 8.15], [14.87, 0.76, 10.14], [14.02, 0.04, 12.35], [15.28, 0.79, 14.39], [13.99, 1.5, 16.51], [13.97, 0.04, 18.59], [15.21, 0.76, 20.65], [13.92, 1.47, 22.71], [1.96, 0.41, 11.29]], "top_of_the_easiest_route_A": [[1.26, 0.0, 0.0], [3.79, 0.0, 0.0], [5.06, 2.19, 0.0], [5.06, -2.19, 0.0], [6.32, 0.0, 0.0], [7.58, 2.19, 0.0], [7.58, -2.19, 0.0], [8.85, 0.0, 0.0], [10.11, 2.19, 0.0], [10.11, -2.19, 0.0], [11.38, 0.0, 0.0], [13.91, 0.0, 0.0], [1.26, 1.46, 2.06], [2.52, 0.74, 4.11], [1.26, 0.0, 6.15], [1.24, 1.47, 8.19], [2.59, 0.83, 10.13], [2.59, 0.83, 14.64], [1.24, 1.47, 16.58], [1.26, 0.0, 18.62], [2.52, 0.74, 20.67], [1.26, 1.46, 22.72], [3.79, 1.46, 2.06], [5.05, 0.74, 4.11], [3.78, 0.01, 6.16], [3.83, 1.49, 8.16], [5.09, 0.75, 10.23], [4.1, 0.94, 12.38], [5.09, 0.75, 14.54], [3.83, 1.5, 16.61], [3.78, 0.01, 18.61], [5.05, 0.74, 20.66], [3.79, 1.46, 22.72], [5.05, 3.65, 2.06], [6.32, 2.92, 4.11], [5.07, 2.21, 6.15], [5.05, 3.67, 8.26], [6.32, 2.95, 10.33], [6.32, 2.95, 14.44], [5.05, 3.67, 16.51], [5.07, 2.21, 18.62], [6.32, 2.92, 20.67], [5.05, 3.65, 22.71], [5.05, -0.73, 2.06], [6.31, -1.46, 4.11], [5.04, -2.18, 6.16], [5.03, -0.73, 8.22], [6.26, -1.45, 10.29], [4.97, -2.12, 12.39], [6.26, -1.45, 14.48], [5.03, -0.73, 16.55], [5.04, -2.18, 18.61], [6.31, -1.46, 20.66], [5.05, -0.73, 22.72], [6.32, 1.46, 2.06], [7.58, 0.73, 4.11], [6.31, 0.01, 6.17], [6.34, 1.48, 8.22], [7.56, 0.72, 10.29], [6.26, -0.01, 12.39], [7.56, 0.72, 14.48], [6.33, 1.48, 16.55], [6.31, 0.0, 18.6], [7.58, 0.73, 20.66], [6.32, 1.46, 22.71], [7.58, 3.65, 2.06], [8.85, 2.92, 4.11], [7.59, 2.19, 6.16], [7.57, 3.65, 8.2], [8.82, 2.84, 10.19], [7.42, 2.14, 12.39], [8.82, 2.84, 14.58], [7.57, 3.65, 16.57], [7.59, 2.19, 18.61], [8.85, 2.92, 20.67], [7.58, 3.65, 22.72], [7.58, -0.73, 2.06], [8.84, -1.46, 4.11], [7.57, -2.18, 6.16], [7.56, -0.73, 8.23], [8.8, -1.47, 10.3], [7.46, -2.13, 12.39], [8.8, -1.47, 14.47], [7.56, -0.74, 16.54], [7.57, -2.18, 18.62], [8.84, -1.46, 20.67], [7.58, -0.73, 22.71], [8.85, 1.46, 2.06], [10.11, 0.73, 4.12], [8.84, -0.02, 6.16], [8.85, 1.42, 8.19], [10.1, 0.68, 10.3], [8.7, 0.06, 12.39], [10.1, 0.68, 14.47], [8.85, 1.42, 16.58], [8.84, -0.02, 18.61], [10.11, 0.73, 20.66], [8.85, 1.46, 22.72], [10.11, 3.65, 2.06], [11.37, 2.92, 4.11], [10.11, 2.19, 6.17], [10.1, 3.66, 8.21], [11.31, 3.0, 10.37], [10.1, 1.97, 12.39], [11.31, 3.0, 14.4], [10.1, 3.65, 16.56], [10.11, 2.19, 18.6], [11.37, 2.92, 20.66], [10.11, 3.65, 22.72], [10.11, -0.73, 2.06], [11.37, -1.45, 4.12], [10.11, -2.18, 6.16], [10.11, -0.75, 8.25], [11.42, -1.47, 10.36], [10.0, -1.87, 12.38], [11.42, -1.47, 14.41], [10.11, -0.75, 16.52], [10.11, -2.18, 18.61], [11.37, -1.45, 20.66], [10.11, -0.73, 22.71], [11.38, 1.46, 2.06], [12.64, 0.73, 4.12], [11.37, 0.0, 6.19], [11.36, 1.48, 8.26], [12.61, 0.77, 10.31], [11.44, -0.01, 12.39], [12.61, 0.77, 14.46], [11.36, 1.48, 16.52], [11.37, 0.0, 18.58], [12.63, 0.73, 20.66], [11.37, 1.46, 22.71], [13.9, 1.46, 2.06], [15.16, 0.73, 4.11], [13.9, 0.01, 6.17], [13.86, 1.48, 8.2], [15.11, 0.75, 10.22], [13.84, 0.03, 12.39], [15.11, 0.75, 14.55], [13.86, 1.48, 16.57], [13.9, 0.01, 18.6], [15.16, 0.73, 20.66], [13.9, 1.46, 22.72], [1.49, -0.01, 12.39]]}, "run_times": ["search for forms and paths on the learned potential PET-MAD, 13 runs (107 to 144 atoms): 2 to 2,842 s each on 8 vCPUs (AMD EPYC, Intel Xeon).", "search for forms and paths on the learned potential PET-MAD, 2 runs (143 to 145 atoms): 697 to 4,052 s each on 16 vCPUs (AMD EPYC).", "force constants on the learned potential PET-MAD, from which DFT's optimiser starts, 6 runs (143 to 144 atoms): 42 to 94 s each on 8 vCPUs (AMD EPYC, Intel Xeon).", "r²SCAN relaxations of forms, paths and saddles in the DFT code, 8 runs (143 to 144 atoms): 9 to 45 s each on one H100.", "r²SCAN single point, with a search for lower electronic states, in the DFT code, 12 runs (107 to 144 atoms): 34 to 52 s each on one H100.", "PBEsol stresses of the perfect crystal, for its lattice, in the DFT code (1 atoms): 4 s on 16 vCPUs (AMD EPYC).", "PBEsol single point, with a search for lower electronic states, in the DFT code, 6 runs (143 to 144 atoms): 25 to 39 s each on one H100.", "RPBE stresses of the perfect crystal, for its lattice, in the DFT code (1 atoms): 5 s on 16 vCPUs (AMD EPYC).", "RPBE single point, with a search for lower electronic states, in the DFT code, 6 runs (143 to 144 atoms): 24 to 30 s each on one H100.", "r²SCAN single point, with a search for lower electronic states, in the DFT code, 2 runs (108 to 144 atoms): 371 to 880 s each on 16 vCPUs (AMD EPYC).", "PBEsol single point, with a search for lower electronic states, in the DFT code (144 atoms): 567 s on 16 vCPUs (AMD EPYC).", "RPBE single point, with a search for lower electronic states, in the DFT code (144 atoms): 441 s on 16 vCPUs (AMD EPYC).", "r²SCAN relaxations of forms, paths and saddles in the DFT code, 4 runs (107 to 108 atoms): 170 to 461 s each on 8 vCPUs (AMD EPYC 9755).", "PBEsol single point, with a search for lower electronic states, in the DFT code, 4 runs (107 to 108 atoms): 311 to 637 s each on 8 vCPUs (AMD EPYC, AMD EPYC 9755).", "RPBE single point, with a search for lower electronic states, in the DFT code, 4 runs (107 to 108 atoms): 339 to 642 s each on 8 vCPUs (AMD EPYC, AMD EPYC 9755)."]}